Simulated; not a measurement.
{"formula": "C13H12N2O2", "space_group": "P-1", "property": "electric field gradients and quadrupole couplings", "method": {"name": "r²SCAN+rVV10", "program": "dft", "known_error": "In our tests on 74 crystals, 83 quadrupole couplings of various elements lay typically 10% from the measured ones, and within 25% four times in five, though small ones can be far off."}, "notes": ["The gradients are for atoms at rest. Vzz is the tensor's principal value of largest size. A coupling is the size of eQVzz/h, for the isotope's tabulated quadrupole moment Q (Stone, IAEA, INDC(NDS)-0833, 2021). A site's number counts its element's sites in the structure's order.", "Our tests had no ²H, and no ¹⁴N in a molecule. Where water or a CH₃, NH₃ or NH₄ group turns, a measured coupling is an average, and can be far smaller.", "The remaining notes are on the crystal's structure and ground state.", "In a crystal of molecules, the gap in r²SCAN+rVV10 was typically 35 to 45% narrower than by G₀W₀ in our tests."], "caution": "Some of these results are doubtful; see the notes after them.", "structure": {"cell": {"a": 6.46, "b": 8.781, "c": 10.61, "alpha": 114.58, "beta": 95.46, "gamma": 100.9}, "sites": [["C", "2i", -0.0071, 0.0923, 0.2266], ["C", "2i", 0.0529, 0.2461, 0.3385], ["C", "2i", 0.1495, -0.0189, 0.2146], ["C", "2i", 0.1642, 0.8123, 0.3616], ["C", "2i", 0.1932, 0.9707, 0.3529], ["C", "2i", 0.2542, 0.1275, 0.4674], ["C", "2i", 0.263, 0.278, 0.4324], ["C", "2i", 0.2865, 0.3881, 0.0762], ["C", "2i", 0.312, 0.1527, 0.6073], ["C", "2i", 0.3666, 0.0884, 0.2051], ["C", "2i", 0.347, 0.669, 0.8986], ["C", "2i", 0.4314, 0.3104, 0.1381], ["C", "2i", 0.438, 0.2632, 0.338], ["H", "2i", -0.0287, 0.3487, 0.3616], ["H", "2i", 0.097, 0.8543, 0.1242], ["H", "2i", 0.1463, 0.9543, 0.857], ["H", "2i", 0.1313, 0.3711, 0.1078], ["H", "2i", 0.2631, 0.5322, 0.8518], ["H", "2i", 0.2527, 0.7357, 0.8585], ["H", "2i", 0.2673, 0.3266, 0.9614], ["H", "2i", 0.3085, 0.4009, 0.5268], ["H", "2i", 0.3625, 0.7236, 1.0131], ["H", "2i", 0.3594, 0.5261, 0.1162], ["H", "2i", 0.4073, 0.7202, 0.5994], ["H", "2i", 0.4869, 0.0134, 0.1914], ["O", "2i", 0.3306, 0.1311, 0.0918], ["O", "2i", 0.4502, 0.3898, 0.2883], ["N", "2i", 0.1323, 0.6823, 0.3693], ["N", "2i", 0.3627, 0.1781, 0.7235]], "relaxed_in": "r²SCAN+rVV10", "starting_structure": "a measured one from the Crystallography Open Database"}, "values": {"sites": {"C1": {"Vzz_1e21_V_per_m2": -2.41, "asymmetry": 0.88}, "C2": {"Vzz_1e21_V_per_m2": -2.27, "asymmetry": 0.95}, "C3": {"Vzz_1e21_V_per_m2": -1.32, "asymmetry": 0.79}, "C4": {"Vzz_1e21_V_per_m2": -3.34, "asymmetry": 0.06}, "C5": {"Vzz_1e21_V_per_m2": -1.96, "asymmetry": 0.66}, "C6": {"Vzz_1e21_V_per_m2": -1.96, "asymmetry": 0.59}, "C7": {"Vzz_1e21_V_per_m2": -1.62, "asymmetry": 0.59}, "C8": {"Vzz_1e21_V_per_m2": 0.8, "asymmetry": 0.1}, "C9": {"Vzz_1e21_V_per_m2": -3.47, "asymmetry": 0.06}, "C10": {"Vzz_1e21_V_per_m2": 3.28, "asymmetry": 0.56}, "C11": {"Vzz_1e21_V_per_m2": 0.49, "asymmetry": 0.25}, "C12": {"Vzz_1e21_V_per_m2": 4.11, "asymmetry": 0.96}, "C13": {"Vzz_1e21_V_per_m2": 3.19, "asymmetry": 0.51}, "H1": {"Vzz_1e21_V_per_m2": 2.92, "asymmetry": 0.07, "isotope": "2H", "quadrupole_coupling_size_MHz": 0.202, "highest_NQR_line_MHz": 0.155}, "H2": {"Vzz_1e21_V_per_m2": 2.77, "asymmetry": 0.02, "isotope": "2H", "quadrupole_coupling_size_MHz": 0.192, "highest_NQR_line_MHz": 0.145}, "H3": {"Vzz_1e21_V_per_m2": 2.83, "asymmetry": 0.06, "isotope": "2H", "quadrupole_coupling_size_MHz": 0.196, "highest_NQR_line_MHz": 0.15}, "H4": {"Vzz_1e21_V_per_m2": 2.82, "asymmetry": 0.03, "isotope": "2H", "quadrupole_coupling_size_MHz": 0.195, "highest_NQR_line_MHz": 0.148}, "H5": {"Vzz_1e21_V_per_m2": 2.8, "asymmetry": 0.03, "isotope": "2H", "quadrupole_coupling_size_MHz": 0.193, "highest_NQR_line_MHz": 0.146}, "H6": {"Vzz_1e21_V_per_m2": 2.84, "asymmetry": 0.04, "isotope": "2H", "quadrupole_coupling_size_MHz": 0.196, "highest_NQR_line_MHz": 0.149}, "H7": {"Vzz_1e21_V_per_m2": 2.77, "asymmetry": 0.03, "isotope": "2H", "quadrupole_coupling_size_MHz": 0.191, "highest_NQR_line_MHz": 0.145}, "H8": {"Vzz_1e21_V_per_m2": 2.7, "asymmetry": 0.03, "isotope": "2H", "quadrupole_coupling_size_MHz": 0.187, "highest_NQR_line_MHz": 0.141}, "H9": {"Vzz_1e21_V_per_m2": 2.81, "asymmetry": 0.02, "isotope": "2H", "quadrupole_coupling_size_MHz": 0.194, "highest_NQR_line_MHz": 0.147}, "H10": {"Vzz_1e21_V_per_m2": 2.8, "asymmetry": 0.04, "isotope": "2H", "quadrupole_coupling_size_MHz": 0.193, "highest_NQR_line_MHz": 0.147}, "H11": {"Vzz_1e21_V_per_m2": 2.58, "asymmetry": 0.07, "isotope": "2H", "quadrupole_coupling_size_MHz": 0.178, "highest_NQR_line_MHz": 0.137}, "H12": {"Vzz_1e21_V_per_m2": 2.6, "asymmetry": 0.04, "isotope": "2H", "quadrupole_coupling_size_MHz": 0.18, "highest_NQR_line_MHz": 0.136}, "O1": {"Vzz_1e21_V_per_m2": -19.1, "asymmetry": 0.91, "isotope": "17O", "quadrupole_coupling_size_MHz": 11.8, "highest_NQR_line_MHz": 3.18}, "O2": {"Vzz_1e21_V_per_m2": -18.8, "asymmetry": 0.94, "isotope": "17O", "quadrupole_coupling_size_MHz": 11.7, "highest_NQR_line_MHz": 3.11}, "N1": {"Vzz_1e21_V_per_m2": -8.44, "asymmetry": 0.04, "Vzz_axis": "towards a neighbouring C", "isotope": "14N", "quadrupole_coupling_size_MHz": 4.17, "highest_NQR_line_MHz": 3.17}, "N2": {"Vzz_1e21_V_per_m2": -8.08, "asymmetry": 0.03, "Vzz_axis": "towards a neighbouring C", "isotope": "14N", "quadrupole_coupling_size_MHz": 3.99, "highest_NQR_line_MHz": 3.03}}}, "ground_state": {"method": "r²SCAN+rVV10", "program": "dft", "energy_above_hull_meV_per_atom": 296, "magnetic_order": "none"}, "notes_on_the_results": {"notes": ["By Löwdin's projections, N1's p orbital along the axis of Vzz holds 1.49 electrons, and the two across it 1.09 each on average; N2's p orbital along the axis of Vzz holds 1.49 electrons, and the two across it 1.10 each on average. These counts move charge from anions to cations, so they compare only between sites with like neighbours, and to about 0.03 electron. In our tests such counts followed large changes of a gradient, but not always those of about 10%.", "Where the asymmetry is near 1, Vzz's sign and axis say little.", "The remaining notes are on the crystal's structure and ground state.", "The crystal's relaxation moved far from the starting structure.", "Its volume ends 10% smaller and its cell's b ends 8% shorter than in the measured structure from which it began. The calculation leaves out thermal and zero-point expansion."]}, "run_times": {"this_property": ["r²SCAN+rVV10 single point with electric field gradients (58 atoms, 96 k-points): 24 s on 16 vCPUs (AMD EPYC).", "r²SCAN+rVV10 single point (58 atoms, 96 k-points): 40 s on 16 vCPUs (AMD EPYC).", "Together these used 17 vCPU-minutes."]}}